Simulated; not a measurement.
{"formula": "TlRu(HF2)F4", "space_group": "P1", "property": "Mössbauer parameters", "of": {"nucleus": "99Ru"}, "method": {"name": "r²SCAN", "program": "dft", "known_error": "In our tests its isomer shifts missed 11 measured ones by 0.06 mm/s on average, of a range of 1.9."}, "notes": ["The parameters are for atoms at rest. Velocities are for the γ ray of 89.4 keV. The coupling is eQVzz, for the excited level's tabulated quadrupole moment Q of +231 mb (Stone, IAEA, INDC(NDS)-0833, 2021).", "The hyperfine field rests on the calculated magnetic order, leaves out its orbital and dipolar parts, which can be as large, and isn't given as a value. In our tests on two oxides, with parallel spins, it was 0.9 and 2.9 times the measured one.", "The isomer shift is against Ru metal, from the density at the nucleus by a straight line that is fitted to the measured shifts of 11 sites. Four of those are complex ions, which we calculated in salts of our own choice. We haven't compared this nucleus's calculated couplings with measured ones.", "Spin–orbit coupling is left out, which can move the gradients at and beside Tl. In our tests it moved some heavy elements' by next to nothing, and Bi's in Bi₂Se₃ by over half.", "The gradients are those of the magnetic state, whose order, uneven filling of the orbitals or slight distortion can give a site a gradient or an asymmetry that the structure's symmetry forbids.", "The gradient at Ru depends on how its open d shell is filled, which spin–orbit coupling, left out here, can change. In our tests on four salts of Fe with nearly degenerate d orbitals, the splittings were mostly 1.6 to 3 times too large.", "The remaining notes are on the crystal's structure and ground state.", "The magnetic orders were compared without spin–orbit coupling, which is strong on Ru, and can change which is lowest.", "r²SCAN can choose the wrong magnetic order, or give one to a crystal that really has none."], "caution": "The crystal's structure or ground state is in some doubt; see the notes after the results.", "structure": {"cell": {"a": 5.034, "b": 5.39, "c": 5.799, "alpha": 80.77, "beta": 84.54, "gamma": 62.1}, "sites": [["Tl", "1a", 0, 0, 0], ["Ru", "1a", 0.5552, 0.6412, 0.5235], ["H", "1a", 0.5461, 0.1482, 0.5199], ["F", "1a", 0.142, 0.8609, 0.4746], ["F", "1a", 0.468, 0.4925, 0.8326], ["F", "1a", 0.5535, 0.9604, 0.6552], ["F", "1a", 0.55, 0.3243, 0.39], ["F", "1a", 0.631, 0.7946, 0.2121], ["F", "1a", 0.9624, 0.4222, 0.577]], "relaxed_in": "r²SCAN", "starting_structure": "a calculated one from the Alexandria database"}, "values": {"sites": {"Ru": {"isomer_shift_mm_per_s": -0.37, "quadrupole_coupling_mm_per_s": -1.19, "Vzz_1e21_V_per_m2": -15.3, "asymmetry": 0.74, "Vzz_axis": "towards a neighbouring F", "contact_hyperfine_field_T": null}}}, "ground_state": {"method": "r²SCAN", "program": "dft", "energy_above_hull_meV_per_atom": 22, "magnetic_order": "antiferromagnetic"}, "notes_on_the_results": {"notes": ["At Ru the calculation gives a contact hyperfine field of size 41.4 T.", "By Löwdin's projections, Ru's d orbitals hold 5.88 electrons, and dxy + dx²−y² − (dxz + dyz)/2 − dz² is −0.41, with z along the axis of Vzz. These counts move charge from anions to cations, so they compare only between sites with like neighbours, and to about 0.03 electron. A positive imbalance makes Vzz more positive, but uneven p orbitals, which aren't counted, often outweigh it.", "The remaining notes are on the crystal's structure and ground state.", "Without a U, the gap in r²SCAN of a compound with moments on an open d shell can be several times too narrow."]}, "run_times": {"this_property": ["r²SCAN single point with electric field gradients (18 atoms, 144 k-points, spin-polarised): 47 s on 16 vCPUs (Intel Xeon).", "r²SCAN single point (18 atoms, 144 k-points, spin-polarised): 36 s on 16 vCPUs (Intel Xeon).", "Together these used 22 vCPU-minutes."]}}